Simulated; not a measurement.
{"formula": "Sc4Bi2N", "space_group": "I4/mmm", "property": "plasma frequency and Fermi velocity", "method": {"name": "r²SCAN", "program": "The DFT code and BoltzTraP2 26.3.1", "known_error": "In our tests on 28 metals, its plasma frequencies missed the measured ones by 13% in the median and were mostly too high, most of all in the magnets Fe and FeSn, at 1.7 and 2.6 times the measured."}, "notes": ["BoltzTraP2 interpolated the bands from 840 irreducible k-points. The sums over the Fermi surface are at 300 K, without spin–orbit coupling. The plasma frequency is Drude's, unscreened. All electrons are taken to have one mean free path λ, which isn't calculated. Correlations that make electrons heavier are left out.", "These are the figures of the magnetic order that is given, and can change much with that order."], "caution": "The crystal's structure or ground state is in some doubt; see the notes after the results.", "structure": {"cell": {"a": 4.415, "c": 15.186}, "sites": [["Sc", "4c", 0, 0.5, 0], ["Sc", "4e", 0, 0, 0.1503], ["Bi", "4e", 0, 0, 0.3519], ["N", "2a", 0, 0, 0]], "relaxed_in": "r²SCAN", "starting_structure": "a calculated one from the Alexandria database"}, "values": {"plasma_frequency_eV": 2.74, "rms_fermi_velocity_1e5_m_per_s": 3.14, "resistivity_times_mean_free_path_1e-16_ohm_m2": 22.7, "lowest_plasma_frequency_eV": 2.09, "highest_plasma_frequency_eV": 3.01, "resistivity_times_mean_free_path_along_best_axis_1e-16_ohm_m2": 19.4, "resistivity_times_mean_free_path_along_worst_axis_1e-16_ohm_m2": 34.5, "spin_polarisation_of_current_percent": 7}, "ground_state": {"method": "r²SCAN", "program": "dft", "energy_above_hull_meV_per_atom": 55, "magnetic_order": "ferromagnetic"}, "notes_on_the_results": {"notes": ["The plasma frequency is 3.01 eV in the ab plane and 2.09 along c, with a root mean square of 2.74.", "The resistivity times λ is 19.4 × 10⁻¹⁶ Ω m² in the ab plane and 34.5 along c, with a harmonic mean of 22.7.", "The mean plasma frequency is 2.00 eV for the majority spin and 1.86 eV for the minority spin, which add in squares. In these sums the two spins have 0.25 and 0.36 states per eV and atom, with root-mean-square velocities of 3.58 and 2.79 × 10⁵ m/s. With one relaxation time, the current's spin polarisation is 7%, in favour of the majority spin.", "The remaining notes are on the crystal's structure and ground state.", "DFT often gives a metal weak moments that the real one lacks, so this one's may not be real."]}, "run_times": {"this_property": ["r²SCAN single point with band energies, 7 runs (7 atoms, 576 k-points, spin-polarised): from 11 s (bands at 60 k-points) to 21 s (bands at 840 k-points) on 16 vCPUs, summing to 1.9 min.", "BoltzTraP2, band interpolation and Boltzmann transport, 4 runs (7 atoms, 12 bands): from 6 s (60 irreducible k-points) to 12 s (840 irreducible k-points) on 4 vCPUs (AMD EPYC), summing to 31 s.", "Together these used 32 vCPU-minutes."]}}